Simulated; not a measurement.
{"formula": "Pb2CdPuO6", "space_group": "C2/m", "property": "effective masses", "method": {"name": "r²SCAN without spin–orbit coupling or phonons, as the bare bands' conductivity masses, averaged over each edge's carriers at 300 K", "program": "The DFT code and BoltzTraP2 26.3.1"}, "notes": ["A carrier's mass is the harmonic mean over directions.", "The distance to the next band is the least at one k-point, among the states within 0.1 eV of the edge.", "The masses are averaged over magnetic domains.", "The moments are held in their order, which a real crystal may have lost at 300 K. Another order, even of nearly the same energy, can halve or double a heavy mass.", "In reality an actinide's 5f bands are much changed by spin–orbit coupling and by correlation, which are left out, so the figures for any edge that is made of them are only a rough guide.", "The remaining notes are on the crystal's structure and ground state.", "A partly filled 5f shell has several states in r²SCAN, and a calculation can end in one that is up to 0.1 eV per atom above the lowest, with another gap and another ranking of the magnetic orders.", "r²SCAN puts the filled 5f levels of plutonium too high and the empty ones too low, so the real gap may be much wider than r²SCAN's, as it was by 1.5 to 2 eV in our tests of three dioxides.", "r²SCAN can choose the wrong magnetic order, or give one to a crystal that really has none."], "caution": "Some of these results are doubtful; see the notes after them.", "values": {"electron_mass_mₑ": 13, "electron_masses_by_direction_mₑ": {"along c": 5.7, "normal to the bc plane": 30, "along b": 47}, "electron_density_of_states_mass_mₑ": 10, "effective_density_of_conduction_states_at_300_K_per_cm3": 8.1e+20, "distance_to_the_next_conduction_band_of_its_spin_eV": 0.0, "hole_mass_mₑ": 20, "hole_masses_by_direction_mₑ": {"at 5° from a": 12, "along b": 24, "at 5° from the normal to the ab plane": 41}, "hole_density_of_states_mass_mₑ": 10, "effective_density_of_valence_states_at_300_K_per_cm3": 8.5e+20, "distance_to_the_next_valence_band_of_its_spin_eV": 0.37}, "structure": {"cell": {"a": 10.501, "b": 5.912, "c": 6.24, "beta": 126.8}, "sites": [["Pb", "4i", 0.2525, 0, 0.697], ["Cd", "2a", 0, 0, 0], ["Pu", "2d", 0, 0.5, 0.5], ["O", "4i", 0.2861, 0, 0.2005], ["O", "8j", 0.0705, 0.2498, 0.3293]], "relaxed_in": "r²SCAN", "starting_structure": "a calculated one from the Alexandria database"}, "ground_state": {"method": "r²SCAN", "program": "dft", "energy_above_hull_meV_per_atom": 48, "magnetic_order": "antiferromagnetic"}, "notes_on_the_results": {"notes": ["The gap of these bands, 1.14 eV, is well under HSE06's, 2.48, so their edges may be other states than the real ones, or have other shapes.", "The magnetic cell is twice as large as the crystal's primitive cell. That folds the bands, so the next band can be the same one, brought from another wavevector.", "The remaining notes are on the crystal's structure and ground state.", "The ground state's moments on plutonium are the spins alone, without the orbital moments that spin–orbit coupling brings. The real moments on plutonium, and their order, may be quite different, or they may vanish."], "on_the_method": {"known_error": "We have no test on magnets or on bands as narrow as its electrons' and holes', whose masses depend strongly on the functional, and whose real carriers often hop as small polarons."}}, "run_times": {"this_property": ["r²SCAN single point with band energies, 4 runs (20 atoms, 144 k-points, spin-polarised): from 69 s (bands at 99 k-points) to 5.9 min (bands at 320 k-points) on 16 vCPUs, summing to 16 min.", "BoltzTraP2, band interpolation and Boltzmann transport (20 atoms, 10 bands, 360 irreducible k-points): 5 s on 4 vCPUs (Intel Xeon).", "Together these used 4.1 vCPU-hours."]}}